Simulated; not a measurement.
{"material": "amorphous SiO₂/largely crystalline HfO₂ with an oxide layer of La, at 3.6×10¹⁴ cations/cm²", "family": "thinner and thicker dipole layers between amorphous silica and largely crystalline hafnia", "design": {"dopant": "La", "codopant": null, "share": 50, "cations": 4}, "added_cations_1e14_per_cm2": {"La": 3.63}, "method": "Learned potentials made this structure. NEP89 quenched the two films, and PET-MAD relaxed them, and then, with every mass set to 25 u, melted the middle of the stack at 5000 K, held it at 3200 K for 4.5 ps, cooled it to 1400 K in 9 ps and then to 100 K, and relaxed it. r²SCAN at 500 eV (PAW, Γ point, dipole correction) then relaxed it for up to 12 steps, towards 0.12 eV/Å. Atoms tagged 0 stayed where the potentials put them, and those tagged 2 moved as one body. The undoped stacks' and crystalline oxides' values were calculated beforehand in the DFT code, with the same PAW files. A threshold shift is the vacuum step of a blank, which is the same stack with a layer of HfO₂, less this stack's. The blank's layer has as many cations as this one. What HSE06 adds to the blank is taken from a blank with eight. No cell was tested for whether bonds still join the silica to the hafnia.", "check_against_measurements": "At this dose the method failed its check. With La, Al and Y, mean shifts from the blank were 0.165 V off, where predicting no shift gives 0.166, though the three came out in the measured order. From the stack with no layer, which wasn't the check's zero, they were 0.05 V off. The measured values were interpolated or scaled from other doses, and the other elements and quantities are unchecked at this one. Measured with La alone, in other stacks: −55 mV for each 10¹⁴/cm² (Suarez-Segovia et al., IEEE Electron Device Letters), and −0.35 V from a cap of unknown dose (Sato et al., VLSI Symposium 2008).", "limits": "There is no silicon channel, gate metal or fixed charge, and the layer was put at the interface by hand. The potentials have no explicit long-range electrostatics. PET-MAD's energies favour large dipoles more than r²SCAN's do, so it probably exaggerates differences between layers. The slab's free faces can set its gap. The melt's height is fixed by an assumed volume for each oxide, which the added thickness mostly repeats.", "note": "This is one small glass. Its step scatters from glass to glass by 0.6 to 1.2 V, depending on the layer, so only the mean of many is a prediction. A state's shares are as the DFT code divides it among the atoms, and another division would give other shares.", "zero_of_the_shifts": "The blank only adds HfO₂ to HfO₂, which should shift nothing, yet its vacuum step lies 0.21 ± 0.05 V from that of the stack with no layer, for an unknown cause. So the zero of these shifts is unsure by about that much, and those from the blank were mostly more negative than the measured ones.", "threshold_shift_of_all_cells_V": {"mean": -0.358, "standard_error": 0.069, "cells": 128, "mean_from_the_stack_with_no_layer": -0.145}, "r2SCAN": {"vacuum_step_hafnia_less_silica_eV": 0.154, "slab_gap_eV": 3.501, "highest_filled_state_shares": {"O": 0.95, "Si": 0.0, "Hf": 0.05, "La": 0.0}, "lowest_empty_state_shares": {"O": 0.42, "Si": 0.07, "Hf": 0.02, "La": 0.48}, "threshold_shift_V": -1.769, "largest_force_left_eV_per_angstrom": 0.107, "dopants": {"La": {"effective_coordination_number": 4.27, "oxygen_bond_angstrom": 2.363, "share_of_its_oxygens_on_Si": 0.75, "share_of_its_oxygens_on_Hf": 0.38}}, "Si_O_Si_bridges": 40, "oxygens_on_one_Si": 16, "O_O_bonds": 0}, "structure_from_the_learned_potentials": {"cell_angstrom": [10.5, 10.5, 28.0], "elements": "O O Si O O O O Si O O O Si O O O Si O Si Si O O O O O O O Si O Si Si O O O Si O O Si O Si O Si O O O O Si O O Si O Si O O O O Si O O Si O O Si Si O O Si Si O Si Si O O O O Hf O O O O O O O O O Hf Hf O Hf Hf O O Hf O Hf O O O Hf O Hf Hf O O O O O O Hf Hf O O O Hf Hf O O Hf O Hf O O Hf O O O Hf O O O O Hf Hf O Hf O O O Hf O O O O Hf Hf La O O O O O La O La La", "tags": "1000100110000110010010110010011010101111100110011111001110000100111100112212111222122212111221121121212122212211121212112222122111122211211121211111111111", "positions_angstrom": [[6.382, 8.93, 9.904], [10.329, 9.98, 5.424], [3.38, 1.358, 6.127], [6.757, 5.049, 8.321], [0.465, 9.383, 10.113], [6.169, 8.656, 5.624], [4.841, 9.188, 7.806], [4.792, 8.353, 14.99], [3.324, 3.895, 15.618], [3.032, 5.545, 5.199], [8.821, 7.913, 5.5], [7.364, 7.682, 6.167], [7.902, 3.769, 6.352], [8.351, 7.079, 9.887], [3.57, 1.836, 10.478], [0.332, 0.782, 6.242], [10.494, 8.426, 7.532], [4.357, 2.046, 9.052], [10.331, 9.633, 8.621], [9.469, 2.91, 8.348], [9.136, 4.48, 10.349], [4.723, 3.605, 8.948], [4.983, 5.961, 10.178], [5.551, 0.907, 9.148], [10.488, 4.592, 6.644], [1.016, 7.548, 5.233], [10.259, 3.556, 9.617], [3.54, 8.05, 5.861], [9.413, 3.357, 6.787], [4.216, 2.97, 14.665], [0.048, 1.946, 13.793], [0.295, 0.471, 7.846], [0.47, 2.583, 10.636], [10.304, 8.426, 5.902], [7.889, 0.919, 13.822], [1.853, 0.997, 5.806], [10.295, 9.398, 11.614], [8.115, 5.738, 12.198], [3.781, 0.559, 11.522], [0.134, 6.485, 11.345], [9.156, 1.551, 13.04], [9.912, 2.078, 5.92], [6.963, 6.157, 5.864], [6.603, 3.994, 10.802], [0.883, 4.64, 9.115], [3.625, 4.202, 5.965], [1.872, 6.428, 7.364], [5.133, 7.472, 13.69], [7.752, 8.407, 9.194], [3.996, 9.729, 10.449], [5.765, 4.707, 9.573], [8.512, 2.932, 12.365], [3.558, 1.579, 7.734], [3.666, 2.724, 5.275], [4.691, 2.676, 17.487], [5.183, 9.826, 9.261], [5.146, 0.521, 12.4], [4.324, 0.111, 5.66], [2.386, 6.914, 5.88], [5.187, 4.408, 6.332], [7.48, 7.823, 7.767], [9.05, 6.765, 11.284], [4.714, 9.126, 6.205], [2.556, 3.998, 7.188], [9.711, 0.326, 12.04], [0.851, 6.984, 12.772], [8.04, 4.197, 11.494], [2.448, 0.628, 12.407], [6.7, 4.818, 6.709], [1.29, 4.928, 7.6], [0.945, 8.699, 12.592], [8.742, 9.677, 9.055], [6.439, 5.73, 22.737], [1.189, 8.484, 20.976], [2.703, 3.334, 17.451], [1.181, 5.756, 20.785], [4.792, 10.092, 17.33], [8.282, 4.653, 16.98], [2.719, 4.529, 19.061], [4.693, 8.486, 20.965], [4.692, 0.511, 20.78], [6.44, 0.48, 22.732], [2.352, 7.161, 17.886], [2.937, 5.731, 22.731], [9.942, 9.604, 21.274], [8.188, 1.767, 22.369], [9.859, 4.58, 19.13], [8.188, 7.016, 22.367], [1.173, 0.678, 18.661], [8.102, 7.532, 16.62], [2.31, 6.346, 12.684], [4.689, 1.769, 22.363], [4.688, 3.234, 20.974], [4.73, 0.977, 18.764], [8.243, 2.123, 17.069], [9.939, 8.169, 22.801], [0.98, 4.59, 17.1], [6.626, 3.322, 17.411], [6.437, 8.171, 22.788], [8.223, 0.782, 18.722], [4.689, 7.021, 22.358], [1.09, 2.018, 16.974], [6.437, 2.921, 22.798], [6.49, 9.951, 19.176], [1.185, 3.232, 20.974], [9.936, 5.727, 22.737], [8.195, 8.481, 20.976], [9.801, 8.766, 17.235], [9.934, 4.351, 21.267], [9.936, 2.919, 22.794], [8.142, 9.943, 17.214], [9.992, 7.076, 18.34], [9.896, 3.333, 17.501], [2.936, 4.352, 21.267], [9.976, 9.843, 19.035], [2.942, 8.17, 22.788], [3.131, 8.808, 17.332], [9.942, 0.478, 22.746], [5.907, 0.857, 14.204], [3.878, 1.338, 14.798], [2.936, 2.92, 22.794], [2.942, 9.603, 21.263], [8.195, 0.505, 20.789], [4.69, 5.756, 20.781], [1.301, 9.771, 17.046], [1.187, 1.767, 22.366], [2.944, 0.479, 22.73], [2.835, 1.802, 18.867], [6.027, 9.49, 14.988], [6.552, 1.925, 18.91], [8.123, 5.972, 18.575], [6.439, 4.352, 21.268], [8.185, 3.228, 20.974], [1.186, 7.018, 22.365], [6.696, 7.304, 18.804], [6.671, 4.532, 18.985], [8.186, 5.755, 20.785], [1.16, 5.843, 18.679], [9.981, 1.895, 18.951], [2.897, 9.793, 19.111], [1.184, 0.509, 20.785], [10.015, 9.125, 15.236], [6.446, 9.604, 21.263], [6.485, 8.712, 17.526], [1.82, 3.046, 12.37], [3.899, 3.381, 13.127], [9.0, 8.345, 11.909], [3.265, 8.966, 15.119], [5.864, 2.822, 15.0], [10.332, 6.638, 13.937], [1.446, 0.038, 14.677], [4.928, 7.679, 16.479], [4.103, 7.28, 11.706], [8.388, 7.762, 14.401]]}, "structure_after_r2SCAN": {"cell_angstrom": [10.5, 10.5, 28.0], "elements": "O O Si O O O O Si O O O Si O O O Si O Si Si O O O O O O O Si O Si Si O O O Si O O Si O Si O Si O O O O Si O O Si O Si O O O O Si O O Si O O Si Si O O Si Si O Si Si O O O O Hf O O O O O O O O O Hf Hf O Hf Hf O O Hf O Hf O O O Hf O Hf Hf O O O O O O Hf Hf O O O Hf Hf O O Hf O Hf O O Hf O O O Hf O O O O Hf Hf O Hf O O O Hf O O O O Hf Hf La O O O O O La O La La", "tags": "1000100110000110010010110010011010101111100110011111001110000100111100112212111222122212111221121121212122212211121212112222122111122211211121211111111111", "positions_angstrom": [[6.398, 8.927, 9.9], [10.329, 9.98, 5.424], [3.38, 1.358, 6.127], [6.757, 5.049, 8.321], [0.509, 9.382, 10.079], [6.169, 8.656, 5.624], [4.841, 9.188, 7.806], [4.96, 8.375, 14.953], [3.505, 3.941, 15.542], [3.032, 5.545, 5.199], [8.821, 7.913, 5.5], [7.364, 7.682, 6.167], [7.902, 3.769, 6.352], [8.367, 7.074, 9.883], [3.628, 1.825, 10.469], [0.332, 0.782, 6.242], [10.494, 8.426, 7.532], [4.388, 2.038, 9.041], [10.331, 9.633, 8.621], [9.469, 2.91, 8.348], [9.152, 4.484, 10.314], [4.723, 3.605, 8.948], [5.015, 5.96, 10.157], [5.593, 0.906, 9.1], [10.488, 4.592, 6.644], [1.016, 7.548, 5.233], [10.282, 3.548, 9.618], [3.54, 8.05, 5.861], [9.413, 3.357, 6.787], [4.38, 3.005, 14.59], [0.15, 2.01, 13.761], [0.295, 0.471, 7.846], [0.51, 2.599, 10.643], [10.304, 8.426, 5.902], [8.01, 0.926, 13.783], [1.853, 0.997, 5.806], [10.403, 9.378, 11.609], [8.178, 5.738, 12.179], [3.844, 0.56, 11.52], [0.187, 6.461, 11.258], [9.274, 1.568, 13.015], [9.912, 2.078, 5.92], [6.963, 6.157, 5.864], [6.64, 3.984, 10.796], [0.897, 4.635, 9.108], [3.625, 4.202, 5.965], [1.872, 6.428, 7.364], [5.283, 7.462, 13.667], [7.768, 8.4, 9.197], [4.025, 9.737, 10.427], [5.784, 4.691, 9.581], [8.594, 2.926, 12.321], [3.558, 1.579, 7.734], [3.666, 2.724, 5.275], [4.91, 2.72, 17.417], [5.209, 9.83, 9.254], [5.242, 0.509, 12.341], [4.324, 0.111, 5.66], [2.386, 6.914, 5.88], [5.187, 4.408, 6.332], [7.48, 7.823, 7.767], [9.108, 6.762, 11.26], [4.714, 9.126, 6.205], [2.556, 3.998, 7.188], [9.855, 0.31, 12.06], [0.95, 6.921, 12.674], [8.084, 4.198, 11.483], [2.526, 0.616, 12.412], [6.7, 4.818, 6.709], [1.29, 4.928, 7.6], [1.076, 8.623, 12.506], [8.748, 9.678, 9.049], [6.658, 5.78, 22.682], [1.407, 8.534, 20.922], [2.918, 3.373, 17.392], [1.399, 5.806, 20.73], [4.998, 10.149, 17.272], [8.493, 4.713, 16.928], [2.93, 4.573, 18.993], [4.911, 8.536, 20.91], [4.91, 0.56, 20.725], [6.658, 0.53, 22.678], [2.538, 7.206, 17.821], [3.155, 5.781, 22.676], [10.16, 9.654, 21.219], [8.406, 1.817, 22.315], [10.079, 4.623, 19.067], [8.406, 7.066, 22.312], [1.389, 0.726, 18.611], [8.302, 7.573, 16.584], [2.393, 6.245, 12.546], [4.907, 1.818, 22.309], [4.906, 3.284, 20.92], [4.951, 1.031, 18.716], [8.455, 2.174, 17.02], [10.157, 8.218, 22.747], [1.197, 4.634, 17.033], [6.838, 3.381, 17.386], [6.655, 8.221, 22.734], [8.44, 0.837, 18.668], [4.907, 7.07, 22.304], [1.31, 2.041, 16.89], [6.655, 2.971, 22.743], [6.702, 10.017, 19.114], [1.403, 3.281, 20.919], [10.154, 5.776, 22.682], [8.413, 8.53, 20.922], [10.018, 8.798, 17.2], [10.152, 4.4, 21.212], [10.154, 2.969, 22.74], [8.36, 9.983, 17.16], [10.201, 7.117, 18.288], [10.11, 3.385, 17.434], [3.154, 4.402, 21.212], [10.191, 9.895, 18.976], [3.161, 8.22, 22.733], [3.325, 8.848, 17.294], [10.161, 0.528, 22.691], [6.029, 0.871, 14.139], [4.029, 1.378, 14.752], [3.155, 2.97, 22.739], [3.16, 9.653, 21.208], [8.413, 0.555, 20.734], [4.908, 5.806, 20.727], [1.5, 9.806, 16.995], [1.406, 1.817, 22.311], [3.162, 0.529, 22.676], [3.05, 1.85, 18.807], [6.19, 9.504, 14.906], [6.768, 1.985, 18.862], [8.339, 6.022, 18.543], [6.657, 4.402, 21.214], [8.404, 3.277, 20.919], [1.404, 7.068, 22.311], [6.923, 7.368, 18.764], [6.892, 4.589, 18.942], [8.405, 5.805, 20.73], [1.373, 5.87, 18.626], [10.207, 1.948, 18.885], [3.104, 9.832, 19.051], [1.403, 0.559, 20.73], [10.219, 9.1, 15.181], [6.664, 9.653, 21.208], [6.693, 8.767, 17.489], [1.914, 3.148, 12.367], [4.021, 3.377, 13.046], [9.098, 8.338, 11.885], [3.441, 8.994, 15.054], [6.025, 2.847, 14.872], [10.459, 6.557, 13.853], [1.589, 0.091, 14.672], [5.127, 7.72, 16.441], [4.21, 7.303, 11.71], [8.552, 7.723, 14.39]]}, "run_times": ["melt and quench of 2 cells with the learned potential PET-MAD, 64 runs (154 atoms): 1,943 to 4,357 s each on 4 vCPUs (AMD EPYC, Intel Xeon).", "r²SCAN relaxation, 128 runs (154 atoms): 103 to 865 s each on 16 vCPUs (AMD EPYC, Intel Xeon).", "HSE06 single point, 4 runs (154 atoms): 361 to 417 s each on 16 vCPUs (AMD EPYC)."]}